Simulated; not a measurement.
{"formula": "Li4BiRhO6", "space_group": "C2", "property": "refractive index and optical absorption", "method": {"name": "r²SCAN by independent particles, moved to HSE06's gap, without excitons, local fields, phonons or spin–orbit coupling", "program": "dft", "known_error": "In our tests on 54 crystals with direct gaps over 1.2 eV, it missed the refractive index measured below the gap by 3% on average, while Abbe numbers were about a quarter too high, and absorption near the edge was often only half the measured."}, "notes": ["If p, d or f levels of Bi form a band edge, spin–orbit coupling mixes them, which can brighten a weak or forbidden transition, though not one that parity forbids, and can shrink the spread between polarisations.", "The onsets share the error of HSE06's gap. In our tests on 13 compounds of Ru, Rh or Os without moments, to which it gave under 2.3 eV, HSE06's gap was always wider than the measured one, by 0.35 eV on average.", "The remaining notes are on the crystal's structure and ground state.", "In our tests on compounds of Rh, Ir, Pd, Pt or Au with oxygen or a halogen, the gap in r²SCAN was typically 30 to 50% narrower than HSE06's, which may itself be too wide."], "structure": {"cell": {"a": 5.289, "b": 9.312, "c": 5.121, "beta": 108.4}, "sites": [["Li", "2a", 0, 0, 0], ["Li", "2a", 0, 0.2966, 0], ["Li", "2a", 0, 0.6169, 0], ["Li", "2b", 0, 0.4689, 0.5], ["Bi", "2b", 0, 0.8036, 0.5], ["Rh", "2b", 0, 0.1349, 0.5], ["O", "4c", 0.2283, 0.9755, 0.7393], ["O", "4c", 0.2329, 0.2898, 0.7342], ["O", "4c", 0.245, 0.1391, 0.2631]], "relaxed_in": "r²SCAN", "starting_structure": "a calculated one from the Open Quantum Materials Database"}, "values": {"refractive_index_at_long_wavelengths": 2.33, "electronic_permittivity": 5.44, "refractive_index_at_589_nm": 2.63, "refractive_index_at_589_nm_by_polarisation": {"perpendicular to the ab plane": 2.16, "along b": 2.82, "along a": 2.85}, "birefringence_at_long_wavelengths": 0.376, "birefringence_at_589_nm": 0.681, "abbe_number": null, "onset_of_direct_absorption_at_1_per_μm_eV": 2.51, "onset_above_band_gap_eV": 0.27, "onset_of_direct_absorption_at_10_per_μm_eV": 2.71, "direct_absorption_at_589_nm_per_μm": 0, "efficiency_of_an_ideal_solar_cell_0.5_μm_thick_by_direct_absorption_percent": 10.8}, "ground_state": {"method": "r²SCAN", "program": "dft", "energy_above_hull_meV_per_atom": 0, "magnetic_order": "none"}, "notes_on_the_results": {"notes": ["Every transition is moved up by 1.06 eV, which makes the least direct gap 2.48 eV, as in HSE06. The band gap in HSE06 is 2.23 eV, and without phonons nothing is absorbed between the two.", "The transition across r²SCAN's least direct gap, at Γ, is weak: its Kane energy 2|p|²/m is 0.17 eV, as a mean over polarisations. That is summed over the 2 transitions within about 0.03 eV of the lowest. The first transition at that point whose mean Kane energy is 1 eV or more lies 1.79 eV higher.", "Some polarisation reaches 1 per μm at 2.49 eV, and at 2.63 eV all of them do, a spread of 0.14 eV. The first polarisation lies along a and the last perpendicular to the ab plane, 86° apart.", "Up to 9 eV, the mean ε₂, smoothed by 0.1 eV, has peaks of 12 at 3.0 eV, 2.5 at 4.9 eV, 7.5 at 6.3 eV and 3.3 at 8.8 eV.", "The mean index rises by 0.6063 from 656 to 486 nm, for an Abbe number of 2.7, which doesn't count, since the crystal absorbs at or near those wavelengths.", "Sunlight (AM1.5G) offers 10.0 mA/cm² above the band gap of 2.23 eV, of which a film 500 nm thick on a mirror, with no reflection at its front, absorbs 6.1 by direct transitions. With only the radiative loss of a perfect absorber with that gap, a film's efficiency would be 10.8%."]}, "run_times": {"this_property": ["HSE06 single point with band energies (12 atoms, 135 k-points, bands at 6 k-points): 32 s on 16 vCPUs (Intel Xeon).", "r²SCAN single point with independent-particle optics (12 atoms, 135 k-points, 75 bands, k·p interpolation between the k-points): 1.9 min on 4 vCPUs (Intel Xeon).", "r²SCAN single point with independent-particle optics (12 atoms, 135 k-points, 1 k-point for the optics, 21 empty bands): 33 s on 4 vCPUs (Intel Xeon).", "Together these used 19 vCPU-minutes."]}}